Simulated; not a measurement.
{"formula": "C10H12F4I2N2O2", "space_group": "P2_1/c", "property": "orbital make-up of the electronic states", "method": {"name": "r²SCAN+rVV10, with Löwdin's projections of the states", "program": "our DFT code", "known_error": "In our tests on 61 crystals, our DFT code and VASP agreed within 0.05 eV on a centre and 1 point on a share nine times in ten, but another choice of orbitals often changes a share by 10 to 60% of itself, and typically moves a centre by 0.1 eV, or by 0.3 for an early metal's d and 0.7 for a metal's p."}, "notes": ["Our DFT code projects the states on free atoms' orbitals, made orthogonal by Löwdin's method, and our own script averages over energy, so counts and shares are approximate.", "A shell's centre is the mean energy of the middle 80% of its filled states, over all its element's atoms, and its marks are the means around their 10% and 90% points. Its count includes its share of the bonds, so a formally empty shell has one too.", "Energies are from the valence-band top, and states are counted down to −12 eV. A shell may have gaps between its marks, so its centre is a mean and needn't be a level. Weight in a distant band can pull a mark far out, and the centre too.", "The shares of the highest filled and the lowest empty state are means over any states that are degenerate with them. Those within 0.3 eV can differ, since a flatter band nearby can outweigh that state.", "The rest of the states lies in shells that aren't named, such as most elements' outer s, or in no orbital, as between the atoms.", "These states are calculated without spin–orbit coupling, which would split I 5p.", "The remaining notes are on the crystal's structure and ground state.", "In a crystal of molecules, the gap in r²SCAN+rVV10 was typically 35 to 45% narrower than by G₀W₀ in our tests."], "caution": "Some of these results are doubtful; see the notes after them.", "structure": {"cell": {"a": 8.549, "b": 11.794, "c": 8.153, "beta": 117.58}, "sites": [["C", "4e", 0.0651, 0.0096, 0.461], ["C", "4e", 0.2555, 0.5222, 0.6454], ["C", "4e", 0.3065, 0.7081, 0.405], ["C", "4e", 0.3786, 0.5158, 0.5644], ["C", "4e", 0.4019, 0.5987, 0.4581], ["H", "4e", 0.1706, 0.0526, 0.1059], ["H", "4e", 0.1749, 0.5982, 0.6032], ["H", "4e", 0.1929, 0.7088, 0.431], ["H", "4e", 0.2635, 0.7239, 0.2588], ["H", "4e", 0.3306, 0.5201, 0.7964], ["H", "4e", 0.3949, 0.7228, -0.0167], ["O", "4e", 0.454, 0.1583, 0.2049], ["N", "4e", 0.4762, 0.0816, 0.1042], ["I", "4e", 0.2184, 0.1661, 0.5598], ["F", "4e", 0.0252, 0.5109, 0.2255], ["F", "4e", 0.1785, 0.5784, 0.0104]], "relaxed_in": "r²SCAN+rVV10", "starting_structure": "a measured one from the Crystallography Open Database"}, "values": {"filled_shells": {"C 2p": {"electrons_per_atom": 2.6, "centre_eV": -5.65, "lower_mark_eV": -9.9, "upper_mark_eV": -2.3}, "H 1s": {"electrons_per_atom": 0.6, "centre_eV": -5.15, "lower_mark_eV": -8.5, "upper_mark_eV": -3.5}, "O 2p": {"electrons_per_atom": 4.5, "centre_eV": -2.81, "lower_mark_eV": -7.5, "upper_mark_eV": -0.4}, "N 2p": {"electrons_per_atom": 2.5, "centre_eV": -7.08, "lower_mark_eV": -10.6, "upper_mark_eV": -3.3}, "I 5p": {"electrons_per_atom": 4.9, "centre_eV": -1.75, "lower_mark_eV": -4.4, "upper_mark_eV": -1.0}, "F 2p": {"electrons_per_atom": 5.1, "centre_eV": -6.88, "lower_mark_eV": -10.3, "upper_mark_eV": -4.5}}, "shares_within_0.3_eV_of_the_valence_band_top_percent": {"O 2p": 61, "C 2p": 17, "N 2p": 13, "I 5p": 2, "H 1s": 2, "F 2p": 1, "the rest": 4}, "shares_within_0.3_eV_of_the_conduction_band_bottom_percent": {"C 2p": 29, "N 2p": 27, "I 5p": 19, "O 2p": 11, "H 1s": 3, "F 2p": 1, "the rest": 10}, "shares_of_the_highest_filled_state_percent": {"O 2p": 62, "C 2p": 17, "N 2p": 13, "I 5p": 2, "H 1s": 2, "F 2p": 1, "the rest": 3}, "shares_of_the_lowest_empty_state_percent": {"C 2p": 30, "N 2p": 26, "I 5p": 21, "O 2p": 8, "H 1s": 3, "F 2p": 2, "the rest": 11}}, "ground_state": {"method": "r²SCAN+rVV10", "program": "our DFT code", "energy_above_hull_meV_per_atom": 398, "magnetic_order": "none"}, "notes_on_the_results": {"notes": ["What a shell has below the lowest energy that is counted, as in the 2s bands of N, O and F, is left out, so its count can be short. That limit may run through a band here, so the marks and centres of N 2p and F 2p may depend on it."]}, "run_times": {"this_property": ["Our DFT code, r²SCAN+rVV10 single point with density of states (64 atoms, 48 k-points, 320-point k-mesh for the density of states): 4.7 min on 16 vCPUs (Intel Xeon)."]}}